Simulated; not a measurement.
{"formula": "CaInPuCl6", "space_group": "P-31c", "property": "band gap", "method": {"name": "HSE06, without phonons or spin–orbit coupling", "program": "dft", "known_error": "We have no test on such magnets, and in our tests on four magnetic dioxides of actinides HSE06 missed the measured gap by 0.3 eV on average."}, "notes": ["The least direct gap is taken within one spin.", "Spin–orbit coupling, which is left out, splits a partly filled f shell, and may change this gap markedly.", "The remaining notes are on the crystal's structure and ground state.", "A partly filled 5f shell has several states in r²SCAN, and a calculation can end in one that is up to 0.1 eV per atom above the lowest, with another gap and another ranking of the magnetic orders.", "r²SCAN puts the filled 5f levels of plutonium too high and the empty ones too low, so the real gap may be much wider than r²SCAN's, as it was by 1.5 to 2 eV in our tests of three dioxides.", "r²SCAN+rVV10 can choose the wrong magnetic order, or give one to a crystal that really has none."], "caution": "The crystal's structure or ground state is in some doubt; see the notes after the results.", "values": {"band_gap_eV": 3.19, "gap_type": "indirect", "valence_top_at": "Γ", "conduction_bottom_at": "M", "least_direct_gap_eV": 3.24, "least_direct_gap_at": "Γ", "band_gap_with_spin_orbit_eV": null}, "structure": {"cell": {"a": 7.176, "c": 12.751}, "sites": [["Ca", "2c", "1/3", "2/3", 0.25], ["In", "2b", 0, 0, 0], ["Pu", "2d", "2/3", "1/3", 0.25], ["Cl", "12i", 0.0001, 0.37, 0.6316]], "relaxed_in": "r²SCAN+rVV10", "starting_structure": "a calculated one from the Alexandria database"}, "ground_state": {"method": "r²SCAN+rVV10", "program": "dft", "energy_above_hull_meV_per_atom": 61, "band_gap_eV": 1.1, "band_gap_with_spin_orbit_eV": 0.94, "magnetic_order": "ferromagnetic", "kind_of_order_is_decided_in_this_method": false}, "notes_on_the_results": {"notes": ["Both edges belong to the majority spin.", "HSE06 with spin–orbit coupling isn't set up here for magnets. The change that the coupling makes in r²SCAN+rVV10 would leave a gap of 3.03 eV, but what it does to this partly filled shell there needn't hold in HSE06.", "The remaining notes are on the crystal's structure and ground state.", "The ground state's moments on plutonium are the spins alone, without the orbital moments that spin–orbit coupling brings. The real moments on plutonium, and their order, may be quite different, or they may vanish.", "The magnetic order is undecided, since the lowest states are too close to rank with confidence.", "A distortion to a lower symmetry strains the crystal by up to 0.4% and shifts atoms by up to 0.03 Å, which is averaged out in the structure that is given."]}, "run_times": {"this_property": ["HSE06 single point with band energies, 2 runs (18 atoms, 18 k-points, bands at 5 k-points, spin-polarised): 9.3 to 9.6 min each on 32 vCPUs (Intel Xeon).", "PBEsol+U single point, 2 runs (18 atoms, 4 k-points, spin-polarised): 26 to 37 s each on 4 vCPUs (Intel Xeon).", "PBEsol+U search for the lowest filling of the orbitals (18 atoms, 4 k-points, spin-polarised, light settings): 2.0 min on 4 vCPUs (Intel Xeon).", "Together these used 10 vCPU-hours."]}}